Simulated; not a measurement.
{"material": "amorphous SiO₂/largely crystalline HfO₂ with an oxide layer of 50% Bi and 50% Sn, at 3.6×10¹⁴ cations/cm²", "family": "thinner and thicker dipole layers between amorphous silica and largely crystalline hafnia", "design": {"dopant": "Bi", "codopant": "Sn", "share": 50, "cations": 4}, "added_cations_1e14_per_cm2": {"Bi": 1.81, "Sn": 1.81}, "method": "Learned potentials made this structure. NEP89 quenched the two films, and PET-MAD relaxed them, and then, with every mass set to 25 u, melted the middle of the stack at 5000 K, held it at 3200 K for 4.5 ps, cooled it to 1400 K in 9 ps and then to 100 K, and relaxed it. r²SCAN at 500 eV (PAW, Γ point, dipole correction) then relaxed it for up to 12 steps, towards 0.12 eV/Å. Atoms tagged 0 stayed where the potentials put them, and those tagged 2 moved as one body. The undoped stacks' and crystalline oxides' values were calculated beforehand in the DFT code, with the same PAW files. A threshold shift is the vacuum step of a blank, which is the same stack with a layer of HfO₂, less this stack's. The blank's layer has as many cations as this one. What HSE06 adds to the blank is taken from a blank with eight. No cell was tested for whether bonds still join the silica to the hafnia.", "check_against_measurements": "At this dose the method failed its check. With La, Al and Y, mean shifts from the blank were 0.165 V off, where predicting no shift gives 0.166, though the three came out in the measured order. From the stack with no layer, which wasn't the check's zero, they were 0.05 V off. The measured values were interpolated or scaled from other doses, and the other elements and quantities are unchecked at this one. No measured shift was compared for Bi. No measured shift was compared for Sn.", "limits": "There is no silicon channel, gate metal or fixed charge, and the layer was put at the interface by hand. The potentials have no explicit long-range electrostatics. PET-MAD's energies favour large dipoles more than r²SCAN's do, so it probably exaggerates differences between layers. The slab's free faces can set its gap. The melt's height is fixed by an assumed volume for each oxide, which the added thickness mostly repeats.", "note": "This is one small glass. Its step scatters from glass to glass by 0.6 to 1.2 V, depending on the layer, so only the mean of many is a prediction. A state's shares are as the DFT code divides it among the atoms, and another division would give other shares.", "zero_of_the_shifts": "The blank only adds HfO₂ to HfO₂, which should shift nothing, yet its vacuum step lies 0.21 ± 0.05 V from that of the stack with no layer, for an unknown cause. So the zero of these shifts is unsure by about that much, and those from the blank were mostly more negative than the measured ones. This layer's mean shift is negative from the blank and positive from the stack with no layer, so the calculation doesn't show which way it moves a threshold.", "threshold_shift_of_all_cells_V": {"mean": -0.192, "standard_error": 0.061, "cells": 123, "mean_from_the_stack_with_no_layer": 0.01}, "r2SCAN": {"vacuum_step_hafnia_less_silica_eV": -0.449, "slab_gap_eV": 2.306, "highest_filled_state_shares": {"O": 0.96, "Si": 0.0, "Hf": 0.04, "Sn": 0.0, "Bi": 0.0}, "lowest_empty_state_shares": {"O": 0.52, "Si": 0.02, "Hf": 0.04, "Sn": 0.37, "Bi": 0.03}, "threshold_shift_V": -0.864, "largest_force_left_eV_per_angstrom": 0.667, "dopants": {"Bi": {"effective_coordination_number": 3.32, "oxygen_bond_angstrom": 2.138, "share_of_its_oxygens_on_Si": 0.71, "share_of_its_oxygens_on_Hf": 0.29}, "Sn": {"effective_coordination_number": 4.44, "oxygen_bond_angstrom": 1.993, "share_of_its_oxygens_on_Si": 0.62, "share_of_its_oxygens_on_Hf": 0.38}}, "Si_O_Si_bridges": 38, "oxygens_on_one_Si": 20, "O_O_bonds": 0}, "structure_from_the_learned_potentials": {"cell_angstrom": [10.5, 10.5, 28.0], "elements": "O Si O Si O O O Si Si Si Si O O O O O O O Si O O O O O O O O Si Si O O O Si Si Si Si O O O O O Si O Si Si O O Si O O O Si Si Si O O Si O O O O O O O O O O Si Si O O Si O O O O Hf O Hf O Hf O O O O O O O Hf O O O O Hf O Hf Hf Hf Hf Hf O O O O O O O O Hf Hf O O O O O O O O Hf Hf O O Hf O Hf O O Hf O Hf O Hf O O Hf O Hf O Hf Hf O Hf O O Sn O O O Bi O O O Sn O Bi", "tags": "11100011011101111000110011011101001011001111000111100000000100000100000112211211111112122112122122112222121111211122211212222222211211212212112211111111111", "positions_angstrom": [[5.775, 6.401, 11.587], [1.126, 4.319, 14.0], [6.009, 2.551, 9.707], [8.991, 2.382, 6.384], [5.299, 9.043, 7.283], [9.316, 6.219, 5.298], [2.875, 8.15, 13.988], [9.148, 1.456, 11.532], [4.609, 7.704, 7.866], [8.242, 3.555, 16.754], [4.85, 2.413, 10.883], [2.939, 6.094, 11.812], [9.418, 9.768, 7.646], [9.512, 2.964, 11.805], [6.906, 5.531, 9.558], [2.121, 3.823, 12.796], [4.347, 5.277, 9.421], [3.86, 3.095, 8.171], [1.38, 1.75, 6.743], [6.755, 5.609, 5.29], [10.406, 5.101, 13.262], [4.978, 7.666, 9.445], [10.026, 8.776, 5.297], [5.055, 3.831, 6.032], [4.41, 3.818, 11.555], [8.195, 1.282, 10.246], [8.08, 2.36, 7.738], [5.52, 6.21, 10.01], [2.894, 4.496, 11.544], [9.593, 8.718, 16.839], [10.437, 7.407, 7.496], [5.515, 1.459, 12.011], [5.292, 5.45, 5.964], [2.692, 6.386, 6.315], [2.663, 0.846, 9.425], [8.342, 5.941, 8.924], [7.17, 7.807, 15.82], [9.453, 5.467, 10.001], [0.071, 2.704, 6.656], [8.96, 0.892, 5.68], [2.208, 4.222, 10.046], [1.845, 9.414, 13.739], [1.973, 10.071, 10.126], [0.649, 9.686, 10.927], [9.948, 10.167, 6.147], [8.339, 5.241, 7.483], [8.464, 3.611, 5.465], [7.251, 1.702, 9.011], [10.456, 0.606, 11.187], [0.973, 9.048, 12.386], [0.851, 3.062, 14.991], [4.161, 2.634, 6.649], [5.199, 0.071, 7.798], [8.218, 5.172, 5.864], [0.951, 0.298, 6.145], [2.693, 2.35, 5.978], [10.4, 7.28, 5.865], [2.547, 5.174, 7.408], [3.906, 0.121, 8.776], [10.252, 8.714, 9.965], [8.208, 7.57, 8.765], [5.4, 6.366, 7.331], [3.919, 6.022, 5.281], [6.625, 0.3, 8.506], [1.715, 1.569, 8.306], [3.375, 1.783, 10.531], [4.995, 1.237, 6.672], [9.597, 8.398, 8.495], [3.162, 4.442, 8.736], [3.12, 7.67, 7.209], [1.366, 6.71, 5.463], [8.79, 7.952, 15.596], [2.535, 6.292, 19.116], [1.68, 9.719, 22.715], [1.681, 6.221, 22.719], [7.935, 2.55, 17.992], [3.623, 4.674, 18.605], [1.678, 2.718, 22.715], [1.058, 9.738, 17.136], [7.18, 7.521, 18.238], [3.848, 0.803, 18.428], [7.18, 4.751, 16.712], [2.166, 1.11, 17.211], [4.228, 5.356, 16.762], [2.552, 9.578, 18.548], [4.085, 4.471, 20.706], [5.023, 8.977, 12.198], [9.334, 4.477, 20.704], [2.83, 7.97, 22.291], [1.821, 7.648, 16.854], [4.655, 7.967, 16.927], [9.338, 7.969, 20.706], [7.775, 9.948, 18.818], [2.827, 0.969, 22.288], [6.605, 0.972, 20.902], [3.252, 6.727, 15.588], [0.244, 9.719, 21.186], [5.495, 6.221, 21.19], [3.581, 7.885, 18.711], [0.421, 5.914, 17.033], [9.331, 0.976, 20.703], [1.36, 4.471, 20.901], [9.371, 9.723, 22.654], [9.369, 2.724, 22.655], [7.629, 0.155, 16.404], [9.372, 6.221, 22.661], [6.326, 10.289, 14.165], [10.436, 9.779, 18.967], [8.936, 8.211, 18.744], [0.888, 2.679, 17.023], [6.609, 4.472, 20.9], [4.851, 6.486, 14.436], [0.141, 2.353, 18.952], [8.287, 2.685, 15.358], [4.081, 0.97, 20.705], [6.932, 6.22, 22.718], [4.122, 9.722, 22.663], [1.021, 9.734, 15.069], [8.785, 0.809, 15.11], [8.076, 0.971, 22.287], [10.188, 6.557, 18.72], [4.122, 6.218, 22.659], [8.081, 7.97, 22.29], [1.364, 7.97, 20.899], [2.827, 4.468, 22.289], [6.928, 2.723, 22.716], [6.612, 7.969, 20.901], [5.491, 2.722, 21.189], [6.93, 9.72, 22.716], [6.289, 9.496, 17.343], [4.972, 0.409, 16.905], [5.492, 9.72, 21.19], [8.511, 0.756, 12.887], [5.116, 9.622, 19.086], [0.242, 2.721, 21.186], [8.88, 9.038, 14.35], [8.079, 4.471, 22.289], [1.356, 0.97, 20.899], [9.053, 1.053, 18.607], [0.244, 6.222, 21.19], [4.294, 2.744, 18.774], [6.101, 6.33, 17.024], [4.087, 7.976, 20.708], [4.118, 2.72, 22.658], [4.659, 0.158, 13.179], [10.107, 0.936, 16.72], [9.593, 6.56, 15.616], [1.782, 5.494, 15.006], [7.473, 9.303, 12.732], [2.763, 0.251, 13.426], [1.822, 4.36, 17.549], [9.77, 4.151, 16.955], [4.321, 7.181, 12.681], [5.17, 6.131, 18.972], [8.823, 4.872, 11.984]]}, "structure_after_r2SCAN": {"cell_angstrom": [10.5, 10.5, 28.0], "elements": "O Si O Si O O O Si Si Si Si O O O O O O O Si O O O O O O O O Si Si O O O Si Si Si Si O O O O O Si O Si Si O O Si O O O Si Si Si O O Si O O O O O O O O O O Si Si O O Si O O O O Hf O Hf O Hf O O O O O O O Hf O O O O Hf O Hf Hf Hf Hf Hf O O O O O O O O Hf Hf O O O O O O O O Hf Hf O O Hf O Hf O O Hf O Hf O Hf O O Hf O Hf O Hf Hf O Hf O O Sn O O O Bi O O O Sn O Bi", "tags": "11100011011101111000110011011101001011001111000111100000000100000100000112211211111112122112122122112222121111211122211212222222211211212212112211111111111", "positions_angstrom": [[5.737, 6.508, 11.567], [0.812, 4.226, 13.772], [6.021, 2.413, 9.916], [8.991, 2.382, 6.384], [5.299, 9.043, 7.283], [9.316, 6.219, 5.298], [2.664, 8.104, 13.811], [9.116, 1.458, 11.499], [4.609, 7.704, 7.866], [7.731, 3.573, 16.61], [4.804, 2.309, 11.075], [2.859, 6.036, 11.78], [9.418, 9.768, 7.646], [9.236, 2.996, 11.817], [6.894, 5.541, 9.562], [1.948, 3.724, 12.694], [4.341, 5.275, 9.431], [3.86, 3.095, 8.171], [1.38, 1.75, 6.743], [6.755, 5.609, 5.29], [10.334, 5.213, 12.931], [4.954, 7.674, 9.445], [10.026, 8.776, 5.297], [5.055, 3.831, 6.032], [4.342, 3.784, 11.596], [8.292, 1.18, 10.145], [8.08, 2.36, 7.738], [5.504, 6.216, 9.998], [2.817, 4.432, 11.528], [8.992, 8.603, 16.321], [10.437, 7.407, 7.496], [5.324, 1.42, 12.341], [5.292, 5.45, 5.964], [2.692, 6.386, 6.315], [2.661, 0.845, 9.42], [8.342, 5.941, 8.924], [7.047, 7.158, 14.841], [9.42, 5.461, 10.007], [0.071, 2.704, 6.656], [8.96, 0.892, 5.68], [2.187, 4.189, 10.007], [1.703, 9.434, 13.6], [1.91, 10.048, 9.991], [0.598, 9.776, 10.844], [9.948, 10.167, 6.147], [8.339, 5.241, 7.483], [8.464, 3.611, 5.465], [7.258, 1.682, 9.037], [10.524, 0.739, 11.196], [0.936, 9.055, 12.228], [0.263, 2.983, 14.651], [4.161, 2.634, 6.649], [5.199, 0.071, 7.798], [8.218, 5.172, 5.864], [0.951, 0.298, 6.145], [2.693, 2.35, 5.978], [10.4, 7.28, 5.865], [2.547, 5.174, 7.408], [3.906, 0.121, 8.776], [10.15, 8.787, 9.966], [8.208, 7.57, 8.765], [5.4, 6.366, 7.331], [3.919, 6.022, 5.281], [6.625, 0.3, 8.506], [1.715, 1.569, 8.306], [3.351, 1.735, 10.57], [4.995, 1.237, 6.672], [9.597, 8.398, 8.495], [3.162, 4.442, 8.736], [3.12, 7.67, 7.209], [1.366, 6.71, 5.463], [8.611, 7.596, 15.033], [1.82, 6.1, 18.451], [0.855, 9.649, 22.307], [0.856, 6.152, 22.312], [7.336, 2.588, 17.817], [3.203, 4.545, 18.183], [0.854, 2.649, 22.308], [0.504, 9.652, 16.806], [6.604, 7.596, 17.386], [3.269, 0.767, 17.921], [6.68, 4.744, 16.449], [1.597, 1.034, 16.845], [3.788, 5.274, 16.379], [1.998, 9.527, 18.188], [3.26, 4.402, 20.298], [4.912, 9.067, 12.486], [8.51, 4.407, 20.297], [2.006, 7.9, 21.883], [1.381, 7.614, 16.546], [4.162, 7.911, 16.53], [8.514, 7.899, 20.298], [7.132, 9.736, 18.636], [2.002, 0.9, 21.88], [5.781, 0.902, 20.495], [2.749, 6.662, 15.304], [-0.58, 9.65, 20.778], [4.671, 6.151, 20.782], [2.953, 7.735, 18.266], [0.145, 5.723, 16.987], [8.507, 0.906, 20.295], [0.535, 4.402, 20.493], [8.546, 9.654, 22.246], [8.544, 2.654, 22.248], [7.092, 0.313, 16.455], [8.548, 6.151, 22.254], [6.49, 10.166, 14.162], [9.747, 9.639, 18.54], [8.344, 8.1, 18.278], [0.247, 2.531, 16.682], [5.785, 4.403, 20.492], [4.555, 6.39, 14.288], [-0.562, 2.176, 18.546], [7.753, 2.7, 15.187], [3.256, 0.901, 20.298], [6.107, 6.151, 22.311], [3.297, 9.652, 22.256], [0.718, 9.658, 14.818], [8.145, 0.855, 14.891], [7.252, 0.902, 21.88], [9.574, 6.465, 18.461], [3.297, 6.149, 22.251], [7.256, 7.9, 21.882], [0.54, 7.901, 20.492], [2.003, 4.399, 21.882], [6.104, 2.653, 22.309], [5.787, 7.9, 20.494], [4.667, 2.652, 20.782], [6.106, 9.65, 22.308], [5.735, 9.474, 17.124], [4.307, 0.249, 16.218], [4.668, 9.65, 20.783], [8.408, 0.65, 12.75], [4.468, 9.683, 18.645], [-0.583, 2.652, 20.779], [8.83, 8.484, 13.668], [7.254, 4.402, 21.881], [0.531, 0.901, 20.491], [8.326, 0.925, 18.219], [-0.581, 6.152, 20.782], [3.923, 2.62, 18.424], [5.665, 6.331, 16.096], [3.262, 7.907, 20.301], [3.294, 2.651, 22.25], [4.6, 0.175, 13.725], [9.565, 0.778, 16.333], [9.554, 6.357, 15.397], [1.462, 5.284, 14.863], [7.303, 9.174, 12.387], [2.679, 0.239, 13.453], [1.424, 3.988, 17.277], [9.278, 4.104, 16.784], [4.188, 7.23, 12.571], [4.409, 6.189, 18.705], [8.61, 4.946, 11.922]]}, "run_times": ["melt and quench of 2 cells with the learned potential PET-MAD, 64 runs (155 atoms): 1,879 to 5,284 s each on 4 vCPUs (AMD EPYC, Intel Xeon).", "r²SCAN relaxation, 128 runs (155 atoms): 81 to 1,087 s each on 16 vCPUs (AMD EPYC, Intel Xeon).", "HSE06 single point, 4 runs (155 atoms): 502 to 830 s each on 16 vCPUs (AMD EPYC, Intel Xeon)."]}